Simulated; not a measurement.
{"formula": "RbAg3Se2", "space_group": "C2/m", "property": "lattice thermal conductivity", "of": {"temperature_K": 300}, "method": {"name": "the phonons' Boltzmann equation by relaxation times, with three-phonon and isotope scattering, and wave-like tunnelling between branches, on forces from r²SCAN", "program": "The DFT code and phono3py 4.13, with our own scripts for the force constants", "known_error": "In our tests near 300 K, some in PBEsol, crystals that were too anharmonic for this method or had imaginary modes came out at 0.3 to 4 times the measured value."}, "notes": ["An element's sites are numbered in the order in which the structure lists them.", "Wavevectors q are in the reciprocal axes of the conventional cell.", "The remaining notes are on the crystal's structure and ground state.", "r²SCAN puts Cu's and Ag's filled d levels too high, so such a compound's gap is typically 0.6 to 1.1 eV too narrow, and can close."], "caution": "Some of these results are doubtful; see the notes after them.", "values": {"conductivity_W_per_m_K": null}, "structure": {"cell": {"a": 16.639, "b": 4.396, "c": 8.995, "beta": 113.53}, "sites": [["Rb", "4i", 0.1351, 0, 0.0476], ["Ag", "4i", 0.0585, 0, 0.406], ["Ag", "4i", 0.3112, 0, 0.561], ["Ag", "4i", 0.4094, 0, 0.3585], ["Se", "4i", 0.1992, 0, 0.6996], ["Se", "4i", 0.4799, 0, 0.7808]], "relaxed_in": "r²SCAN", "starting_structure": "a measured one from the Crystallography Open Database"}, "ground_state": {"method": "r²SCAN", "program": "dft", "energy_above_hull_meV_per_atom": 0, "magnetic_order": "none"}, "notes_on_the_results": {"notes": ["The conductivity isn't settled, since the fitted force constants give imaginary phonons, among them one of 2i cm⁻¹ at q = (13/12, 1/4, −1/3) (in the Brillouin zone of C2/m), with 95% of its kinetic energy on Ag (57% on Ag2 and 36% on Ag1), which may be the fit's error or a real instability.", "With the imaginary modes simply left out, phono3py gives 0.27 W/(m K) at 300 K, as a mean over directions, with principal values from 0.20 to 0.31. That is by relaxation times and tunnelling, and without four-phonon scattering. It may be far off, and counts as no value. In our test in DFT, five real crystals with modes of up to 110i cm⁻¹ came out at 0.3 to 1.9 times their measured conductivities.", "In its harmonic spectrum, by frozen waves, a mode at Γ or on the zone's boundary is too soft, beside the calculation's noise, to be sure of its frequency or that it's real.", "The remaining notes are on the crystal's structure and ground state.", "Learned potentials relaxed some other structures of this formula and put them higher, and DFT didn't calculate them, so one may still be lower."]}, "run_times": {"this_property": ["Drawing of randomly displaced supercells: 1 s on 4 vCPUs (AMD EPYC).", "r²SCAN single point, 122 runs: from 10 s (36 atoms, 18 k-points) to 1.9 min (36 atoms, 4×4×4 k-mesh) on 16 vCPUs, summing to 96 min.", "r²SCAN DFPT permittivity and Born charges with their ground state (12 atoms, 144 k-points, further k-points of its own for the field's response): 3.5 min on 16 vCPUs (Intel Xeon).", "phono3py, harmonic phonons, after a fit of force constants to given forces (12 atoms, 630 q-points): 66 s on 16 vCPUs (AMD EPYC).", "phono3py, phonon Boltzmann transport by relaxation times with three-phonon scattering, after a fit of force constants to given forces (12 atoms, 630 q-points): 2.6 min on 16 vCPUs (AMD EPYC).", "Together these used 28 vCPU-hours."]}}